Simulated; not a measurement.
{"formula": "Cu2CdSiTeSe3", "space_group": "Cm", "property": "electric field gradients and quadrupole couplings", "method": {"name": "r²SCAN", "program": "dft", "known_error": "In our tests on 74 crystals, 83 quadrupole couplings of various elements lay typically 10% from the measured ones, and within 25% four times in five, though small ones can be far off."}, "notes": ["The gradients are for atoms at rest. Vzz is the tensor's principal value of largest size. A coupling is the size of eQVzz/h, for the isotope's tabulated quadrupole moment Q (Stone, IAEA, INDC(NDS)-0833, 2021). A site's number counts its element's sites in the structure's order.", "Spin–orbit coupling is left out, which can move the gradients at and beside Te. In our tests it moved some heavy elements' by next to nothing, and Bi's in Bi₂Se₃ by over half.", "The remaining notes are on the crystal's structure and ground state.", "r²SCAN puts Cu's and Ag's filled d levels too high, so such a compound's gap is typically 0.6 to 1.1 eV too narrow, and can close."], "caution": "Some of these results are doubtful; see the notes after them.", "values": {"sites": {"Cu": {"Vzz_1e21_V_per_m2": 0.7, "asymmetry": 0.97, "Vzz_axis": "at 56° to its shortest bond (to Se)", "isotope": "63Cu", "quadrupole_coupling_size_MHz": 3.75, "highest_NQR_line_MHz": 2.15}, "Cd": {"Vzz_1e21_V_per_m2": 5.67, "asymmetry": 0.28}, "Si": {"Vzz_1e21_V_per_m2": -0.29, "asymmetry": 0.31}, "Te": {"Vzz_1e21_V_per_m2": 38.8, "asymmetry": 0.43}, "Se1": {"Vzz_1e21_V_per_m2": 22.7, "asymmetry": 0.49}, "Se2": {"Vzz_1e21_V_per_m2": 23.4, "asymmetry": 0.14}}}, "structure": {"cell": {"a": 8.287, "b": 8.237, "c": 6.878, "beta": 126.03}, "sites": [["Cu", "4b", 0, 0.2373, 0], ["Cd", "2a", 0.4943, 0, 0.4776], ["Si", "2a", 0.9767, 0, 0.4798], ["Te", "2a", 0.3524, 0, 0.7599], ["Se", "2a", 0.8913, 0, 0.7448], ["Se", "4b", 0.3576, 0.2779, 0.2237]], "relaxed_in": "r²SCAN", "starting_structure": "a calculated one from the Open Quantum Materials Database"}, "ground_state": {"method": "r²SCAN", "program": "dft", "energy_above_hull_meV_per_atom": 21, "magnetic_order": "none"}, "notes_on_the_results": {"notes": ["By Löwdin's projections, Cu's d orbitals hold 9.85 electrons, and dxy + dx²−y² − (dxz + dyz)/2 − dz² is 0.00, with z along the axis of Vzz. These counts move charge from anions to cations, so they compare only between sites with like neighbours, and to about 0.03 electron. A positive imbalance makes Vzz more positive, but uneven p orbitals, which aren't counted, often outweigh it.", "Where the asymmetry is near 1, Vzz's sign and axis say little."]}, "run_times": {"this_property": ["r²SCAN single point with electric field gradients (8 atoms, 200 k-points): 26 s on 4 vCPUs (AMD EPYC).", "r²SCAN single point (8 atoms, 200 k-points): 32 s on 4 vCPUs (AMD EPYC).", "Together these used 3.9 vCPU-minutes."]}}